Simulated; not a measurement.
{"material": "amorphous SiO₂/largely crystalline HfO₂ with an oxide layer of 50% Ho and 50% W", "family": "dipole layers between amorphous silica and largely crystalline hafnia", "design": {"dopant": "W", "codopant": "Ho", "share": 50}, "added_cations_1e14_per_cm2": {"Ho": 3.63, "W": 3.63}, "method": "Learned potentials made this structure. NEP89 quenched the two films, and PET-MAD relaxed them, and then, with every mass set to 25 u, melted the middle of the stack at 5000 K, held it at 3200 K for 4.5 ps, cooled it to 1400 K in 9 ps and then to 100 K, and relaxed it. r²SCAN in our DFT code at 500 eV (PAW, Γ point, dipole correction) then relaxed it for up to 12 steps, towards 0.12 eV/Å. Atoms tagged 0 stayed where the potentials put them, and those tagged 2 moved as one body. The undoped stacks' and crystalline oxides' values were calculated beforehand in our DFT code, with the same PAW files. A threshold shift is the vacuum step of a blank, which is the same stack with a layer of HfO₂, less this stack's. The learned potential is poor for open 4f shells, so it melted Y in place of Ho, and only the DFT relaxation tells the two apart. There Ho is trivalent, with its 4f electrons held in the core, so their levels are left out of the gap.", "check_against_measurements": "This method missed its check: for six elements, differences between mean shifts were 0.32 V off, where 0.25 was allowed and predicting no change gives 0.44. That supports a large change's direction, and not its size. The other quantities are unchecked. No measured shift was compared for Ho. No measured shift was compared for W.", "limits": "There is no silicon channel, gate metal or fixed charge, and the layer was put at the interface by hand. The potentials have no explicit long-range electrostatics. PET-MAD's energies favour large dipoles more than r²SCAN's do, so it probably exaggerates differences between layers. The slab's free faces can set its gap. The melt's height is fixed by an assumed volume for each oxide, which the added thickness mostly repeats.", "note": "This is one small glass. Its step scatters from glass to glass by 0.6 to 1.2 V, depending on the layer, so only the mean of many is a prediction. A state's shares are as our DFT code divides it among the atoms, and another division would give other shares.", "caution": "Some of these results are doubtful; see the notes after them.", "zero_of_the_shifts": "The blank only adds HfO₂ to HfO₂, which should shift nothing, yet its vacuum step lies 0.26 ± 0.05 V from that of the stack with no layer, for an unknown cause. So the zero of these shifts is unsure by about that much, and those from the blank were mostly more negative than the measured ones. This layer's mean shift is negative from the blank and positive from the stack with no layer, so the calculation doesn't show which way it moves a threshold.", "threshold_shift_of_all_cells_V": {"mean": -0.226, "standard_error": 0.082, "cells": 126, "mean_from_the_stack_with_no_layer": 0.037}, "r2SCAN": {"vacuum_step_hafnia_less_silica_eV": -0.747, "slab_gap_eV": 2.832, "highest_filled_state_shares": {"Si": 0.0, "O": 0.96, "Hf": 0.04, "W": 0.0, "Ho": 0.0}, "lowest_empty_state_shares": {"Si": 0.0, "O": 0.39, "Hf": 0.08, "W": 0.51, "Ho": 0.02}, "threshold_shift_V": -0.649, "largest_force_left_eV_per_angstrom": 0.096, "dopants": {"Ho": {"effective_coordination_number": 5.27, "oxygen_bond_angstrom": 2.25, "share_of_its_oxygens_on_Si": 0.16, "share_of_its_oxygens_on_Hf": 0.63}, "W": {"effective_coordination_number": 4.67, "oxygen_bond_angstrom": 1.836, "share_of_its_oxygens_on_Si": 0.15, "share_of_its_oxygens_on_Hf": 0.5}}, "Si_O_Si_bridges": 44, "oxygens_on_one_Si": 8, "O_O_bonds": 0}, "structure_from_the_learned_potentials": {"cell_angstrom": [10.5, 10.5, 30.0], "elements": "Si O O Si O O O O O O O O O O Si O O O O Si O Si O Si O O O Si O O Si O Si Si O O O O O Si O O Si Si Si Si Si O O O O O O Si Si O O O Si Si Si Si O O O O O O Si Si O O O O Hf O O Hf Hf O O Hf O O O O O Hf Hf O O Hf Hf O O Hf O O O O O Hf O O O Hf Hf Hf O O Hf O O O Hf O O O O O O O O Hf O Hf Hf Hf Hf O O O O O O O O Hf Hf Hf Hf O O O O O O W Ho O O O W Ho O O O O O O O Ho W O O Ho O W O O", "tags": "10011111001101001000000010101101100110010001010000011001001111001111100122122122222111111222112121112121222112121222112211221121211122121222111111111111111111111111111111", "positions_angstrom": [[5.472, 5.091, 9.964], [6.033, 1.217, 6.38], [3.886, 8.082, 8.696], [4.673, 5.463, 15.047], [2.709, 3.328, 12.379], [0.618, 6.644, 11.949], [10.211, 0.29, 9.997], [6.971, 4.566, 10.236], [4.447, 2.524, 8.107], [1.002, 2.716, 5.344], [0.922, 1.229, 14.523], [7.422, 1.944, 10.952], [8.086, 0.843, 8.066], [1.47, 7.548, 9.781], [3.244, 1.565, 8.636], [6.092, 9.52, 7.912], [2.249, 4.982, 10.465], [9.304, 9.105, 8.115], [6.905, 5.936, 6.109], [1.547, 9.244, 5.947], [5.449, 5.414, 8.359], [9.769, 4.477, 8.576], [0.288, 3.91, 7.476], [2.596, 6.413, 6.07], [6.464, 0.046, 12.494], [10.462, 9.365, 5.668], [7.855, 9.937, 10.284], [6.982, 0.121, 7.082], [4.312, 5.877, 13.519], [5.022, 6.336, 10.914], [2.14, 1.703, 5.958], [8.885, 3.906, 11.813], [4.432, 6.958, 12.306], [4.805, 9.402, 8.883], [7.857, 9.764, 6.014], [9.004, 3.239, 9.278], [2.961, 7.642, 12.094], [8.753, 5.523, 7.886], [1.642, 5.239, 5.472], [3.02, 3.587, 10.809], [5.622, 3.816, 6.208], [9.032, 7.354, 6.051], [8.516, 5.862, 6.322], [7.675, 0.45, 11.548], [4.952, 2.414, 6.556], [0.063, 0.254, 11.617], [9.152, 8.893, 6.48], [4.192, 6.049, 6.051], [2.104, 0.169, 5.406], [2.278, 7.878, 5.365], [9.487, 4.816, 5.461], [2.695, 2.195, 10.021], [0.82, 9.378, 12.076], [5.515, 5.344, 6.723], [2.284, 7.912, 8.448], [5.006, 9.624, 10.513], [2.138, 6.531, 7.625], [2.01, 1.713, 7.594], [8.913, 10.329, 9.1], [1.426, 7.924, 12.585], [1.081, 6.114, 10.482], [8.007, 3.388, 10.536], [3.814, 0.082, 8.474], [1.738, 9.137, 7.551], [10.373, 5.382, 9.754], [9.084, 0.38, 12.423], [4.557, 3.863, 10.466], [0.834, 1.604, 12.021], [5.068, 9.727, 12.183], [0.465, 4.179, 5.886], [3.65, 2.209, 5.609], [5.382, 8.198, 12.721], [7.319, 10.09, 24.59], [2.071, 3.079, 24.608], [5.226, 5.08, 19.607], [2.071, 10.084, 24.595], [4.514, 6.576, 24.656], [1.596, 8.351, 20.348], [5.943, 3.079, 23.116], [9.758, 3.083, 24.654], [7.318, 3.086, 24.584], [0.698, 10.084, 23.124], [9.76, 6.586, 24.647], [3.446, 1.541, 16.533], [3.442, 8.611, 15.829], [3.449, 8.731, 20.221], [1.717, 3.955, 18.198], [3.259, 3.406, 16.79], [8.189, 4.604, 20.6], [2.071, 6.586, 24.606], [4.514, 3.074, 24.651], [0.7, 3.086, 23.133], [1.562, 4.65, 20.276], [10.105, 8.569, 19.404], [10.083, 4.834, 22.838], [6.945, 10.221, 17.496], [2.107, 8.332, 22.644], [5.842, 6.65, 20.92], [0.854, 10.09, 21.082], [6.736, 1.464, 18.588], [7.355, 8.334, 22.639], [1.708, 7.438, 16.094], [10.082, 8.335, 22.832], [8.711, 6.503, 20.832], [2.11, 4.836, 22.651], [8.613, 8.334, 24.221], [3.363, 1.327, 24.229], [7.06, 1.404, 20.536], [1.062, 6.515, 20.931], [7.357, 4.842, 22.635], [5.311, 8.432, 19.917], [4.514, 10.076, 24.654], [6.772, 8.63, 16.192], [9.76, 10.084, 24.647], [8.61, 1.334, 24.218], [7.354, 1.335, 22.632], [7.347, 8.649, 19.076], [4.81, 3.786, 18.043], [10.082, 1.337, 22.834], [4.827, 1.327, 22.832], [5.13, 9.412, 18.034], [3.448, 4.728, 20.26], [4.832, 4.83, 22.841], [3.363, 8.326, 24.23], [6.229, 3.268, 20.966], [4.975, 7.792, 16.753], [8.61, 4.834, 24.221], [8.466, 8.427, 20.656], [5.944, 10.08, 23.121], [0.834, 2.956, 20.995], [8.782, 2.622, 20.425], [3.9, 10.392, 13.065], [2.107, 1.339, 22.644], [4.83, 8.328, 22.838], [0.458, 0.507, 18.634], [7.32, 6.585, 24.6], [8.707, 0.068, 20.629], [0.701, 6.585, 23.129], [5.949, 6.58, 23.126], [3.366, 4.827, 24.234], [10.352, 1.228, 20.426], [6.034, 10.1, 20.966], [3.452, 6.06, 16.043], [4.954, 6.794, 18.499], [2.254, 3.443, 14.952], [7.154, 4.661, 18.953], [8.154, 3.212, 14.847], [8.29, 4.43, 13.496], [8.194, 6.977, 15.942], [10.044, 2.724, 16.895], [7.146, 1.166, 16.089], [10.446, 3.784, 13.698], [10.336, 4.414, 17.434], [2.919, 0.095, 15.044], [4.889, 3.912, 15.461], [8.676, 4.999, 16.894], [8.755, 6.058, 14.072], [1.176, 9.767, 16.291], [6.638, 4.622, 13.117], [1.665, 8.135, 18.165], [5.979, 6.269, 15.649], [9.203, 1.288, 15.409], [0.127, 9.398, 17.724], [9.02, 10.179, 17.106], [10.074, 7.847, 16.631], [6.678, 3.234, 17.009], [10.039, 4.752, 19.222], [1.339, 2.763, 13.546], [0.764, 5.542, 16.376], [1.322, 7.848, 14.195]]}, "structure_after_r2SCAN": {"cell_angstrom": [10.5, 10.5, 30.0], "elements": "Si O O Si O O O O O O O O O O Si O O O O Si O Si O Si O O O Si O O Si O Si Si O O O O O Si O O Si Si Si Si Si O O O O O O Si Si O O O Si Si Si Si O O O O O O Si Si O O O O Hf O O Hf Hf O O Hf O O O O O Hf Hf O O Hf Hf O O Hf O O O O O Hf O O O Hf Hf Hf O O Hf O O O Hf O O O O O O O O Hf O Hf Hf Hf Hf O O O O O O O O Hf Hf Hf Hf O O O O O O W Ho O O O W Ho O O O O O O O Ho W O O Ho O W O O", "tags": "10011111001101001000000010101101100110010001010000011001001111001111100122122122222111111222112121112121222112121222112211221121211122121222111111111111111111111111111111", "positions_angstrom": [[5.547, 5.075, 9.949], [6.033, 1.217, 6.38], [3.886, 8.082, 8.696], [4.961, 5.371, 14.879], [2.668, 3.427, 12.301], [0.756, 6.556, 11.941], [10.262, 0.28, 9.953], [7.041, 4.519, 10.198], [4.447, 2.524, 8.107], [1.002, 2.716, 5.344], [1.253, 0.986, 14.42], [7.48, 1.919, 10.953], [8.086, 0.843, 8.066], [1.438, 7.553, 9.757], [3.244, 1.565, 8.636], [6.092, 9.52, 7.912], [2.322, 5.003, 10.296], [9.304, 9.105, 8.115], [6.905, 5.936, 6.109], [1.547, 9.244, 5.947], [5.449, 5.414, 8.359], [9.769, 4.477, 8.576], [0.288, 3.91, 7.476], [2.596, 6.413, 6.07], [6.571, 0.021, 12.496], [10.462, 9.365, 5.668], [7.93, 9.92, 10.294], [6.982, 0.121, 7.082], [4.464, 5.857, 13.408], [5.162, 6.365, 10.844], [2.14, 1.703, 5.958], [9.042, 3.813, 11.742], [4.55, 6.964, 12.228], [4.805, 9.402, 8.883], [7.857, 9.764, 6.014], [9.034, 3.196, 9.224], [3.08, 7.628, 11.972], [8.753, 5.523, 7.886], [1.642, 5.239, 5.472], [3.059, 3.626, 10.748], [5.622, 3.816, 6.208], [9.032, 7.354, 6.051], [8.516, 5.862, 6.322], [7.771, 0.435, 11.551], [4.952, 2.414, 6.556], [0.164, 0.176, 11.556], [9.152, 8.893, 6.48], [4.192, 6.049, 6.051], [2.104, 0.169, 5.406], [2.278, 7.878, 5.365], [9.487, 4.816, 5.461], [2.728, 2.215, 10.011], [0.86, 9.274, 11.992], [5.515, 5.344, 6.723], [2.284, 7.912, 8.448], [5.09, 9.633, 10.48], [2.138, 6.531, 7.625], [2.01, 1.713, 7.594], [8.939, 10.336, 9.086], [1.556, 7.868, 12.527], [1.122, 6.092, 10.434], [8.077, 3.345, 10.507], [3.814, 0.082, 8.474], [1.738, 9.137, 7.551], [10.375, 5.36, 9.767], [9.204, 0.391, 12.404], [4.618, 3.873, 10.488], [1.026, 1.468, 11.942], [5.178, 9.727, 12.132], [0.465, 4.179, 5.886], [3.65, 2.209, 5.609], [5.486, 8.205, 12.664], [7.775, 10.001, 24.331], [2.527, 2.99, 24.348], [5.644, 4.991, 19.4], [2.528, 9.994, 24.336], [4.971, 6.487, 24.398], [2.033, 8.266, 20.087], [6.4, 2.99, 22.857], [10.215, 2.994, 24.394], [7.775, 2.997, 24.325], [1.155, 9.995, 22.865], [10.216, 6.497, 24.388], [3.858, 1.452, 16.419], [3.843, 8.471, 15.572], [3.884, 8.679, 19.953], [2.05, 3.861, 17.949], [3.631, 3.314, 16.624], [8.636, 4.534, 20.347], [2.527, 6.497, 24.347], [4.971, 2.984, 24.392], [1.157, 2.996, 22.874], [1.95, 4.58, 20.024], [10.524, 8.492, 19.169], [10.54, 4.744, 22.579], [7.34, 10.134, 17.224], [2.563, 8.242, 22.385], [6.283, 6.567, 20.676], [1.295, 10.006, 20.82], [7.202, 1.38, 18.337], [7.812, 8.244, 22.38], [2.1, 7.325, 15.978], [10.538, 8.246, 22.573], [9.15, 6.436, 20.58], [2.566, 4.747, 22.392], [9.07, 8.245, 23.962], [3.819, 1.237, 23.97], [7.509, 1.323, 20.29], [1.497, 6.44, 20.69], [7.813, 4.752, 22.376], [5.733, 8.343, 19.666], [4.97, 9.987, 24.395], [7.159, 8.526, 15.946], [10.216, 9.995, 24.388], [9.066, 1.245, 23.959], [7.81, 1.245, 22.373], [7.778, 8.548, 18.796], [5.207, 3.71, 17.828], [10.539, 1.248, 22.575], [5.284, 1.238, 22.573], [5.536, 9.338, 17.786], [3.83, 4.675, 19.95], [5.289, 4.741, 22.582], [3.819, 8.237, 23.97], [6.637, 3.172, 20.713], [5.371, 7.705, 16.534], [9.067, 4.744, 23.962], [8.866, 8.356, 20.407], [6.401, 9.99, 22.862], [1.283, 2.872, 20.74], [9.219, 2.542, 20.208], [3.999, 10.413, 12.958], [2.563, 1.249, 22.385], [5.287, 8.238, 22.58], [0.806, 0.428, 18.384], [7.777, 6.496, 24.341], [9.148, -0.014, 20.374], [1.158, 6.495, 22.87], [6.406, 6.491, 22.867], [3.822, 4.738, 23.975], [10.792, 1.151, 20.192], [6.512, 9.99, 20.701], [3.786, 5.934, 15.947], [5.401, 6.704, 18.273], [2.426, 3.278, 14.872], [7.558, 4.55, 18.723], [8.151, 3.228, 14.776], [8.433, 4.387, 13.401], [8.551, 6.876, 15.784], [10.288, 2.64, 16.668], [7.428, 1.056, 15.819], [10.421, 3.283, 13.788], [10.68, 4.318, 17.2], [3.261, -0.007, 15.004], [5.14, 3.808, 15.217], [9.02, 4.937, 16.713], [9.075, 5.966, 13.918], [1.625, 9.589, 16.186], [6.822, 4.717, 12.96], [2.066, 7.949, 17.97], [6.306, 6.15, 15.427], [9.429, 1.345, 15.095], [0.425, 9.319, 17.497], [9.418, 10.171, 16.756], [10.368, 7.769, 16.493], [7.048, 3.13, 16.856], [10.426, 4.683, 18.995], [1.506, 2.563, 13.501], [1.081, 5.458, 16.131], [1.539, 7.809, 14.122]]}, "notes_on_the_results": {"known_limit": "Where our DFT code holds a lanthanide's 4f shell in the core, it uses pslibrary's PAW files with an added f projector. That projector was set by agreement with VASP, so a repeat in VASP isn't wholly independent. "}, "run_times": ["melt and quench of 2 cells with the learned potential PET-MAD, 64 runs (170 atoms): 2,266 to 6,085 s each on 4 vCPUs (AMD EPYC, Intel Xeon).", "r²SCAN relaxation in our DFT code, 127 runs (170 atoms): 151 to 2,371 s each on 16 vCPUs (AMD EPYC, Intel Xeon).", "HSE06 single point in our DFT code, 4 runs (170 atoms): 523 to 592 s each on 16 vCPUs (AMD EPYC)."]}